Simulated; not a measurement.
{"material": "amorphous Ge₁₈Se₈₂", "family": "infrared chalcogenide glasses", "design": {"base": "Se", "second": "Ge", "second_percent": 18, "third": null, "third_percent": 0, "fourth": null, "fourth_percent": 0}, "nominal_atomic_percent": {"Ge": 18.0, "Se": 82.0}, "method": "One cell of this glass, which learned potentials quenched from the melt and DFT then relaxed. One cell's values scatter about the glass's. The melts were cooled under a load, which was chosen to bring six trial glasses near their measured densities. So fast a quench leaves more disorder than a real glass has, and the composition may really crystallise or unmix. VASP then calculated the cells in r²SCAN+rVV10 at one k-point, without spin. A cell counts as relaxed if no force is over 0.15 eV/Å. A learned potential proposes how the ions follow a strain or a field, and directions in which it slides are pinned. That can leave one cell's modulus a fifth too high. The moduli are Voigt's averages, an upper bound. Neighbours are counted within 0.4 Å of the sum of their covalent radii but not across four-membered rings, and their means are over the atoms. The mean bond length averages each kind of bond's median. The formation energy is from the elements' crystals and molecules, whose runs had their own cutoff and k-meshes, with no correction. The electrons' responses are plain r²SCAN's. The spectrum is of independent electrons on a finer mesh, with the empty bands raised by HSE06's shift. Tauc's line is fitted where α is 100,000 to 400,000 per cm. The index is at 1550 nm, from that spectrum alone. The index leaves out the defects' absorption, below the Tauc gap or under 0.25 eV in r²SCAN. A nearly gapless cell's index can be a fifth from the others'.", "check_against_measurements": {"summary": "Against measurements on chalcogenide films and glasses, this method's mean error, and its root-mean-square error in a change, were: density 3% low and 4% (32 cases, and 1 with no value); Young's modulus 14% low and 20% (32 cases); index 7% high and 11% (18 cases); dielectric constant κ 4% high and 24% (8 cases, and 2 with no value); Tauc gap 22% low and 29% (27 cases). Over amorphous materials of all sorts, they were 1% high and 2% for 50 bond lengths, and 1% high and 13% for 53 coordination numbers. Between like materials the Tauc gap did no better than predicting no change. There were too few cases to judge dielectric constant κ. No formation energy or thermal conductivity was compared.", "properties": {"density": {"bar": "met", "least_change_taken_as_resolved": "10%"}, "Young's modulus": {"bar": "missed, with an error in a change of 20%, against a bar of 13% and 44% for predicting no change", "least_change_taken_as_resolved": "22%"}, "refractive index": {"bar": "missed, with an error in a change of 11%, against a bar of 3.5% and 22% for predicting no change", "least_change_taken_as_resolved": "13%"}, "mean bond length": {"bar": "missed, with an error in a change of 2.7% among films, against a bar of 2% and 22% for predicting no change", "least_change_taken_as_resolved": "4%"}, "mean coordination number": {"bar": "missed, with an error in a change of 13% (15% among films), against a bar of 10% and 69% for predicting no change", "least_change_taken_as_resolved": "17%"}}, "failed": {"Tauc gap, between like materials": "an error in a change of 29%, against a bar of 9% and 24% for predicting no change"}}, "atoms_in_the_cell": {"Ge": 18, "Se": 82}, "density_g_per_cm3": 4.159, "mean_coordination": 2.38, "mean_bond_length_angstrom": 2.368, "formation_energy_ev_per_atom": -0.077, "failures": ["It gave no elastic constants. They came out unstable, which this method's noise can cause."], "structure_from_the_learned_potential": {"cubic_cell_side_angstrom": 14.481, "positions_angstrom": {"Ge": [[10.916, 0.988, 8.588], [6.178, 7.114, 0.988], [4.936, 11.362, 9.695], [13.384, 13.32, 9.707], [11.363, 3.297, 1.443], [4.067, 8.904, 12.568], [0.964, 8.701, 4.524], [8.692, 9.631, 0.942], [3.041, 11.683, 3.721], [0.393, 5.983, 2.175], [10.385, 8.543, 13.011], [5.3, 14.103, 2.683], [11.099, 8.671, 9.623], [1.64, 12.128, 9.843], [0.586, 6.243, 13.186], [14.147, 11.414, 2.261], [9.783, 1.046, 13.981], [8.223, 4.334, 0.503]], "Se": [[10.749, 7.384, 5.486], [8.738, 8.396, 9.523], [6.493, 7.176, 6.519], [6.925, 3.954, 2.49], [3.485, 2.914, 5.952], [9.627, 2.227, 2.697], [3.16, 0.581, 3.16], [12.087, 9.605, 7.653], [4.527, 13.701, 10.072], [5.899, 0.553, 7.443], [8.13, 2.626, 13.351], [10.238, 12.699, 5.055], [9.32, 9.143, 6.009], [3.459, 1.859, 12.336], [14.107, 11.316, 10.746], [7.304, 13.887, 11.973], [2.073, 2.162, 10.355], [13.516, 13.464, 3.31], [9.295, 5.775, 4.557], [9.395, 10.739, 4.056], [0.344, 7.388, 6.441], [5.723, 0.582, 0.564], [7.973, 5.341, 6.424], [1.41, 4.095, 1.143], [7.104, 5.322, 10.157], [0.286, 0.078, 0.995], [2.847, 13.123, 11.616], [14.46, 3.056, 7.035], [8.84, 1.588, 9.596], [2.661, 10.085, 5.418], [11.377, 10.096, 11.517], [14.356, 9.054, 8.032], [8.51, 11.821, 1.638], [2.148, 7.308, 3.028], [5.047, 5.357, 2.136], [13.322, 1.145, 6.173], [1.955, 11.268, 1.697], [6.675, 11.041, 8.071], [11.85, 2.214, 13.885], [3.996, 4.646, 7.457], [8.148, 9.297, 13.147], [13.285, 5.253, 3.808], [7.598, 8.194, 2.523], [4.385, 6.365, 5.899], [5.667, 10.459, 11.743], [2.64, 5.572, 14.238], [11.27, 13.123, 8.713], [10.954, 8.826, 0.804], [13.433, 9.548, 3.597], [1.437, 4.346, 10.44], [2.602, 13.665, 4.95], [12.53, 12.537, 5.339], [4.708, 3.763, 12.386], [13.297, 3.11, 2.823], [10.332, 5.381, 1.052], [12.054, 6.597, 10.223], [0.769, 13.674, 8.267], [13.625, 6.976, 0.429], [7.578, 2.172, 7.709], [7.235, 6.031, 13.662], [1.374, 3.691, 5.261], [1.787, 9.62, 12.877], [9.688, 0.1, 1.679], [13.258, 11.276, 0.042], [4.748, 8.893, 0.379], [7.062, 0.44, 4.065], [0.624, 8.029, 11.613], [9.658, 13.745, 12.44], [2.951, 10.4, 8.892], [5.898, 3.36, 10.319], [12.625, 2.164, 9.776], [10.792, 6.293, 12.201], [5.479, 6.974, 9.558], [6.852, 13.532, 5.925], [13.094, 13.623, 14.23], [14.113, 4.415, 12.009], [11.056, 1.742, 6.334], [13.207, 0.517, 11.387], [6.017, 13.078, 13.706], [5.288, 11.742, 2.928], [8.449, 10.753, 9.546], [3.92, 6.897, 11.302]]}}, "structure_relaxed_by_dft": {"cubic_cell_side_angstrom": 14.593, "positions_angstrom": {"Ge": [[10.676, 1.005, 8.818], [6.27, 7.216, 0.753], [4.742, 11.299, 9.463], [13.375, 13.579, 9.945], [11.606, 3.335, 1.602], [4.058, 8.834, 12.275], [1.349, 8.463, 4.758], [8.774, 9.62, 0.967], [3.509, 11.273, 4.167], [0.511, 6.058, 2.177], [10.039, 9.061, 12.72], [5.528, 13.828, 3.031], [11.05, 9.264, 9.265], [1.565, 12.391, 10.2], [0.418, 6.563, 13.35], [0.217, 11.531, 2.564], [10.048, 1.314, 13.98], [8.659, 4.617, 0.352]], "Se": [[11.013, 7.817, 5.224], [8.828, 9.001, 8.37], [6.681, 6.791, 6.64], [7.277, 4.146, 2.254], [3.194, 2.604, 6.336], [9.726, 2.354, 2.734], [3.391, 0.052, 3.771], [12.581, 10.123, 7.634], [4.7, 13.609, 10.163], [5.962, 0.451, 7.397], [8.623, 3.02, 13.185], [10.848, 13.208, 4.685], [9.688, 9.723, 5.377], [1.703, 2.008, 12.231], [14.094, 11.63, 11.083], [7.581, 13.762, 12.446], [1.321, 2.837, 10.173], [14.331, 13.739, 3.313], [9.623, 6.045, 4.508], [10.614, 11.101, 3.483], [0.229, 7.194, 6.497], [5.361, 14.428, 0.73], [8.605, 5.408, 6.509], [1.181, 4.146, 0.931], [6.303, 4.519, 11.221], [0.643, 14.526, 1.058], [3.136, 13.104, 11.842], [14.204, 3.348, 7.194], [8.534, 1.273, 9.86], [3.365, 9.399, 5.612], [10.819, 10.705, 11.185], [14.484, 8.825, 8.155], [8.927, 11.812, 1.92], [2.402, 7.014, 3.216], [5.258, 5.286, 1.646], [13.161, 1.295, 6.461], [2.489, 11.147, 2.054], [6.072, 11.066, 7.505], [12.265, 2.107, 14.297], [4.057, 4.286, 7.701], [7.89, 9.892, 13.389], [13.478, 5.423, 3.819], [7.536, 8.282, 2.475], [4.842, 5.64, 5.863], [5.78, 10.067, 11.186], [2.435, 5.488, 14.004], [11.326, 13.304, 8.799], [10.944, 8.91, 0.35], [14.091, 9.803, 4.095], [0.448, 5.123, 10.318], [3.006, 13.152, 5.534], [12.932, 12.851, 5.519], [4.074, 2.242, 12.851], [13.439, 3.194, 3.104], [10.813, 5.478, 1.004], [11.823, 7.206, 10.102], [0.744, 14.084, 8.708], [14.033, 7.548, 0.671], [7.252, 2.259, 8.163], [7.745, 6.412, 13.676], [1.225, 3.642, 5.533], [1.96, 9.887, 12.824], [9.436, 0.393, 1.474], [13.892, 11.26, 0.355], [4.621, 8.742, 0.035], [7.374, 0.408, 4.015], [0.543, 8.351, 11.761], [9.952, 14.025, 12.54], [2.56, 10.702, 8.849], [5.186, 2.46, 10.837], [12.287, 2.276, 10.05], [10.012, 6.936, 11.601], [5.448, 6.298, 9.981], [7.493, 13.897, 6.05], [13.389, 13.558, 0.018], [13.627, 4.994, 12.177], [10.873, 1.799, 6.548], [12.98, 0.651, 11.606], [6.628, 12.68, 14.298], [5.783, 11.515, 3.489], [8.119, 11.274, 8.614], [3.417, 6.901, 11.014]]}}, "run_times": ["melt and quench on a learned NEP in LAMMPS, and an anneal on PET-MAD-S 1.6, 6 runs (100 atoms): 1,032 to 1,072 s each on 4 vCPUs (AMD EPYC).", "r²SCAN+rVV10 relaxation in VASP, 6 runs (100 atoms): 408 to 2,703 s each on 16 vCPUs (AMD EPYC).", "r²SCAN response to a field in VASP, 3 runs (100 atoms): 1,478 to 2,000 s each on 16 vCPUs (AMD EPYC).", "r²SCAN+rVV10 force constants in VASP, 3 runs (100 atoms): 416 to 519 s each on 16 vCPUs (AMD EPYC, Intel Xeon).", "r²SCAN+rVV10 elastic constants in VASP, 5 runs (100 atoms): 736 to 1,373 s each on 16 vCPUs (AMD EPYC, Intel Xeon).", "HSE06 levels in VASP, 4 runs (100 atoms): 178 to 363 s each on 16 vCPUs (AMD EPYC, Intel Xeon).", "r²SCAN optical spectrum in VASP, 4 runs (100 atoms): 428 to 745 s each on 16 vCPUs (AMD EPYC).", "r²SCAN response to a field in VASP, with no result: 55 s on 16 vCPUs (Intel Xeon).", "r²SCAN+rVV10 elastic constants in VASP, with no result: 737 s on 16 vCPUs (Intel Xeon)."]}